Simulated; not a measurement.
{"formula": "Rb2ZrF6", "space_group": "P-3m1", "property": "relaxed structure and ground state", "method": {"name": "PBE0", "program": "dft", "in_general": "The crystal is relaxed with density functional theory in a plane-wave PAW code, using PBE0, a hybrid functional with a quarter of exact exchange, with spin. DFT starts from a learned potential's guess (PET-MAD or PET-OMat) where that lies near the starting structure, and from the starting structure too where the guess goes far. A few collinear magnetic orders are tried wherever a moment survives, and the relaxation keeps the starting symmetry unless such an order lowers it. All this is at 0 K, for perfectly ordered crystals, without zero-point energy, spin–orbit coupling, a Hubbard U or long-range dispersion forces. Here r²SCAN relaxes each crystal first and searches its magnetic orders. PBE0 then relaxes it again on a coarser k-mesh, and its energy is corrected to the usual mesh by the change that r²SCAN shows between the two. In HSE06, where we tested it, that leaves an error of about 2 meV per atom in an insulator, and up to 20 in a metal. Where both functionals give a crystal no moments and a gap of over 0.15 eV, and r²SCAN shows that the coarser mesh displaces its structure, that is corrected in the same way."}, "values": {"volume_Å3_per_atom": 18.09, "density_g_per_cm3": 3.84, "formation_energy_eV_per_atom": -3.564, "band_gap_eV": 10.0, "least_direct_gap_eV": 10.0, "magnetic_order": "none"}, "structure": {"cell": {"a": 6.21, "c": 4.874}, "sites": [["Rb", "2d", "1/3", "2/3", 0.3133], ["Zr", "1a", 0, 0, 0], ["F", "6i", 0.1564, 0.8436, 0.7741]], "relaxed_in": "PBE0", "starting_structure": "a measured one from the Crystallography Open Database", "before_relaxation": {"space_group": "P-3m1", "cell": {"a": 6.16, "c": 4.82}, "sites": [["Rb", "2d", "1/3", "2/3", 0.309], ["Zr", "1a", 0, 0, 0], ["F", "6i", 0.167, 0.833, 0.794]]}}, "measured": ["Measured at an unlisted temperature: a = 6.160 Å and c = 4.820 Å (Bode and Teufer, Zeitschrift für anorganische und allgemeine Chemie 283, 18, 1956; COD 1534286). The relaxed volume is 2.8% larger. In the measured cell, the relaxed fractional coordinates put every atom within 0.15 Å of its measured place."], "notes_on_the_results": {"notes": ["Relaxed Rb₂ZrF₆: space group P-3m1, 9 atoms in the primitive cell, 18.09 Å³ per atom, 3.84 g/cm³", "Neighbours: Rb has 12 F (3 at 2.94, 6 at 3.14 and 3 at 3.24 Å) [RbF₁₂ anticuboctahedron]. Zr has 6 F at 2.01 Å [ZrF₆ octahedron]. F has 1 Zr at 2.01 Å and 4 Rb (1 at 2.94, 2 at 3.14 and 1 at 3.24 Å). The shortest Rb–Zr distance is 3.90 Å.", "Formation energy: −3.564 eV per atom, from bcc Rb (space group Im-3m), hcp Zr (space group P6_3/mmc) and F₂ molecules.", "Magnetism: no moments.", "r²SCAN had relaxed the crystal to 17.22 Å³ per atom.", "Band gap (PBE0): 10.00 eV, direct, at Γ. The valence bands are as high at a point near k = (0, 0.23, 0.32), to within 0.01 eV. On this structure r²SCAN's gap is 7.72 eV, and its least direct gap is 7.73 eV. Here k is in the reciprocal axes of the conventional cell."]}, "run_times": {"this_calculation": ["r²SCAN single point, 4 runs (9 atoms): from 3 s (36 k-points) to 11 s (80 k-points, spin-polarised) on 4 vCPUs, summing to 26 s.", "r²SCAN relaxation (9 atoms, 80 k-points, 3 steps): 5 s on 4 vCPUs (AMD EPYC).", "PBE0 relaxation (9 atoms, 36 k-points, 5 steps): 62 s on 16 vCPUs (Intel Xeon).", "r²SCAN single point with band energies, 2 runs (9 atoms, 80 k-points): 5 s (bands at 15 k-points) and 11 s (bands at 69 k-points) on 4 vCPUs (Intel Xeon).", "PBE0 single point with band energies (9 atoms, 36 k-points, bands at 1 k-point): 11 s on 16 vCPUs (AMD EPYC).", "Together these used 23 vCPU-minutes."]}}